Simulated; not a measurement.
{"formula": "SrLaPt2Ga2", "space_group": "P-3m1", "property": "electric field gradients and quadrupole couplings", "method": {"name": "r²SCAN", "program": "dft", "known_error": "These runs use's own PAW data, which differ from the ground state's."}, "notes": ["The gradients are for atoms at rest. Vzz is the tensor's principal value of largest size. A coupling is the size of eQVzz/h, for the isotope's tabulated quadrupole moment Q (Stone, IAEA, INDC(NDS)-0833, 2021).", "Spin–orbit coupling is left out, which can move the gradients at and beside Pt. In our tests it moved some heavy elements' by next to nothing, and Bi's in Bi₂Se₃ by over half.", "We haven't compared a gradient at Pt with measurement, so the known error doesn't cover it."], "caution": "Some of these results are doubtful; see the notes after them.", "structure": {"cell": {"a": 4.394, "c": 8.439}, "sites": [["Sr", "1a", 0, 0, 0], ["La", "1b", 0, 0, 0.5], ["Pt", "2d", "1/3", "2/3", 0.2697], ["Ga", "2d", "1/3", "2/3", 0.7438]], "relaxed_in": "r²SCAN", "starting_structure": "a calculated one from the Alexandria database"}, "values": {"sites": {"Sr": {"Vzz_1e21_V_per_m2": -5.41, "asymmetry": 0.0, "isotope": "87Sr", "quadrupole_coupling_size_MHz": 39.9, "highest_NQR_line_MHz": 6.64}, "La": {"Vzz_1e21_V_per_m2": -8.58, "asymmetry": 0.0, "isotope": "139La", "quadrupole_coupling_size_MHz": 42.7, "highest_NQR_line_MHz": 9.16}, "Pt": {"Vzz_1e21_V_per_m2": 30.9, "asymmetry": 0.0, "Vzz_axis": "along c"}, "Ga": {"Vzz_1e21_V_per_m2": 14.8, "asymmetry": 0.0, "isotope": "69Ga", "quadrupole_coupling_size_MHz": 61.0, "highest_NQR_line_MHz": 30.5}}}, "ground_state": {"method": "r²SCAN", "program": "dft", "energy_above_hull_meV_per_atom": 19, "magnetic_order": "none"}, "notes_on_the_results": {"notes": ["By Löwdin's projections in the DFT code, Pt's d orbitals hold 9.01 electrons, and dxy + dx²−y² − (dxz + dyz)/2 − dz² is −0.09, with z along the axis of Vzz. These counts move charge from anions to cations, so they compare only between sites with like neighbours, and to about 0.03 electron. A positive imbalance makes Vzz more positive, but uneven p orbitals, which aren't counted, often outweigh it.", "The gradient at Pt is what is left of large parts that cancel.", "At Sr, La and Ga, a coarser mesh of k-points may change the gradient by up to a quarter, or by 0.04 × 10²¹ V/m² where it is small."]}, "run_times": {"this_property": ["r²SCAN single point with electric field gradients (6 atoms, 3,630 k-points): 50 s on 4 vCPUs (Intel Xeon).", "r²SCAN single point with electric field gradients on a coarser k-mesh as a check (6 atoms, 1,800 k-points): 25 s on 4 vCPUs (Intel Xeon).", "r²SCAN single point (6 atoms, 726 k-points): 19 s on 4 vCPUs (AMD EPYC).", "Together these used 6.3 vCPU-minutes."]}}